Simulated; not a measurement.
{"formula": "LaRhSb2", "space_group": "P4/nmm", "property": "optical response and colour of a metal", "method": {"name": "r²SCAN+rVV10", "program": "dft", "known_error": "In our tests on 21 metals, its reflectance near 633 nm missed the measured one by 4 percentage points in the median, but by 19 to 28 in copper, TiN and AuAl₂, and in an earlier test by 38 in VN."}, "notes": ["The spectrum is that of independent particles, without local fields or spin–orbit coupling. The free electrons' damping isn't calculated, but taken as 0.1 eV. The transitions between bands are smeared by 0.1 eV, and their lifetimes, which would smooth peaks and dips, are left out.", "A reflectance is a flat surface's at normal incidence, and the colour is that of its mirror reflection in daylight. They and ε are means over polarisations. The film is free-standing and has that mean ε, and the sunlight is AM1.5G. The sphere is far smaller than the wavelength, and a value for a range is a mean over photon energy.", "These are the figures of the magnetic order that is given, and can change much with that order. The plasma energy and colour can be far off if the moments are false. r²SCAN+rVV10 misplaces the f levels of La, so the transitions from or to them are unreliable.", "The lowest plasmon is taken as the first energy at which ε₁ rises through zero with an ε₂ under 2, or under 5 if that zero is sharp. The strongest peak of energy loss can lie far higher. Over 8 eV ε₁ often grazes zero, so the plasmon can be many eV wide, and another zero could have counted. Its energy hasn't been tested against measurement.", "The remaining notes are on the crystal's structure and ground state.", "The magnetic orders were compared without spin–orbit coupling, which is strong on Rh, and can change which is lowest."], "caution": "The crystal's structure or ground state is in some doubt; see the notes after the results.", "values": {"unscreened_plasma_energy_of_free_electrons_eV": 3.72, "least_unscreened_plasma_energy_over_polarisations_eV": 2.43, "polarisation_of_plasmon_and_onset": "across c", "lowest_plasmon_eV": 14.87, "interband_onset_eV": null, "reflectance_percent": {"450 nm": 46, "550 nm": 46, "633 nm": 52, "650 nm": 52}, "permittivity_at_633_nm": {"ε1": -2.2, "ε2": 13}, "interband_ε2": {"0.5 eV": 80, "0.75 eV": 55, "1 eV": 38, "1.25 eV": 21, "1.5 eV": 13, "2 eV": 13, "3 eV": 9.9, "5 eV": 7.3}, "plasmonic_quality_−ε1/ε2_at_633_nm": 0.17, "colour_CIELAB": {"L*": 74, "a*": 4, "b*": 1, "C*": 4}, "sunlight_absorbed_by_an_opaque_piece_percent": 42, "daylight_through_a_10_nm_film_percent": 35, "width_of_hyperbolic_range_eV": 0.0, "absorption_of_a_small_sphere_in_water_um2_per_um3": {"400 to 700 nm": 19, "700 to 1350 nm": 6.3}, "mean_interband_ε2_from_800_to_2500_nm": 39}, "structure": {"origin_choice": 2, "cell": {"a": 4.405, "c": 10.318}, "sites": [["La", "2c", 0.25, 0.25, 0.2519], ["Rh", "2a", 0.75, 0.25, 0], ["Sb", "2b", 0.75, 0.25, 0.5], ["Sb", "2c", 0.25, 0.25, 0.8603]], "relaxed_in": "r²SCAN+rVV10", "starting_structure": "a calculated one from the Alexandria database"}, "ground_state": {"method": "r²SCAN+rVV10", "program": "dft", "energy_above_hull_meV_per_atom": 77, "magnetic_order": "ferromagnetic", "kind_of_order_is_decided_in_this_method": false}, "notes_on_the_results": {"notes": ["The free electrons' plasma energy is 3.72 eV (4.2 across c and 2.4 along c). The plasmon is given for light polarised across c, where the crystal conducts best. That polarisation's ε₁ first rises through zero at 4.91 eV, but with an ε₂ of 6.0 that is too damped to count as a plasmon. The lowest zero that is sharp, or has little loss, is the plasmon at 14.87 eV.", "For light polarised across c, the ε₂ of the transitions between bands is already over 1 at 0.3 eV, the lowest energy that is looked at, so no onset is given. A clear window, in which it stays under 1 just above the plasmon, is looked for only where the plasmon lies under 5 eV.", "At 633 nm, by axis, ε is −5.4 + 14i across c and 4.1 + 12i along c. Depending on the polarisation, it reflects 57% across c and 40% along c, a contrast of 17 points.", "The absorption of a small sphere of it in water has no strong, clear peak between 0.5 and 5 eV, but rises to 59 μm² per μm³ by 5 eV. The sphere's plasmon needs ε₁ near −3.5 and a small ε₂.", "From 1.33 eV to 4.59 eV, ε₁ is negative for one polarisation and positive for another, and that is the widest of several such stretches. But to count as hyperbolic it has to be larger in size than ε₂ in both, and no such range is 0.05 eV wide. Within that stretch it comes nearest at 1.76 eV, where ε is −6.2 + 15i across c and 4.9 + 12i along c.", "The remaining notes are on the crystal's structure and ground state.", "The magnetic order is undecided, since the lowest states are too close to rank with confidence. DFT often gives a metal weak moments that the real one lacks, so this one's may not be real."]}, "run_times": {"this_property": ["r²SCAN+rVV10 single point with independent-particle optics (8 atoms, 512 k-points, 152 bands, k·p interpolation between the k-points, spin-polarised): 76 s on 16 vCPUs (AMD EPYC)."]}}